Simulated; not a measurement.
{"material": "amorphous Hf₄₈Al₃₀Zr₂₂ oxide", "family": "amorphous high-κ oxides", "design": {"base": "Hf", "second": "Zr", "second_percent": 22, "third": "Al", "third_percent": 30, "fourth": null, "fourth_percent": 0, "nitrogen": 0}, "nominal_atomic_percent": {"Al": 10.53, "Hf": 16.84, "O": 64.91, "Zr": 7.72}, "method": "One cell of this glass, which learned potentials quenched from the melt and DFT then relaxed. One cell's values scatter about the glass's. Springs kept the hot anions from pairing. So fast a quench leaves more disorder than a real glass has, and the composition may really crystallise or unmix. VASP then calculated the cells in r²SCAN+rVV10 at one k-point, without spin. A cell counts as relaxed if no force is over 0.15 eV/Å. A learned potential proposes how the ions follow a strain or a field, and directions in which it slides are pinned. That can leave one cell's modulus a fifth too high. The moduli are Voigt's averages, an upper bound. Neighbours are counted within 1.32 times the cation's usual distance to its three nearest anions, and their means are over the cations. The mean bond length averages each kind of bond's median. The formation energy is from the elements' crystals and molecules, whose runs had their own cutoff and k-meshes, with no correction. The electrons' responses are plain r²SCAN's. The spectrum is of independent electrons on a finer mesh, with the empty bands raised by HSE06's shift. Tauc's line is fitted where α is 30,000 to 200,000 per cm, and no gap is given where it ends well below the cells' lowest transitions. The index is at 633 nm, from ε∞ in a finite field, with that spectrum's dispersion.", "check_against_measurements": {"summary": "Against measurements on dense films and bulk glasses of oxides and oxynitrides, this method's mean error, and its root-mean-square error in a change, were: density 1% low and 5% (45 cases); Young's modulus 18% low and 21% (29 cases); index 1% high and 3% (34 cases); dielectric constant κ 3% low and 37% (76 cases); Tauc gap 13% low and 23% (31 cases, and 1 with no value). Over amorphous materials of all sorts, they were 1% high and 2% for 50 bond lengths, and 1% high and 13% for 53 coordination numbers. No formation energy or thermal conductivity was compared.", "properties": {"density": {"bar": "met", "least_change_taken_as_resolved": "12%"}, "Young's modulus": {"bar": "missed, with an error in a change of 21% (23% among films), against a bar of 11% and 64% for predicting no change", "least_change_taken_as_resolved": "26%"}, "refractive index": {"bar": "missed, with an error in a change of 4.1% among films, against a bar of 3.5% and 19% for predicting no change", "least_change_taken_as_resolved": "7%"}, "dielectric constant κ": {"bar": "missed, with an error in a change of 37% (45% among films), against a bar of 15% and 90% for predicting no change", "least_change_taken_as_resolved": "57%"}, "Tauc gap": {"bar": "missed, with an error in a change of 23%, against a bar of 9% and 39% for predicting no change", "least_change_taken_as_resolved": "26%"}, "mean bond length": {"bar": "missed, with an error in a change of 2.7% among films, against a bar of 2% and 22% for predicting no change", "least_change_taken_as_resolved": "4%"}, "mean coordination number": {"bar": "missed, with an error in a change of 13% (15% among films), against a bar of 10% and 69% for predicting no change", "least_change_taken_as_resolved": "17%"}}}, "atoms_in_the_cell": {"Al": 10, "Hf": 17, "O": 65, "Zr": 8}, "density_g_per_cm3": 7.138, "youngs_modulus_gpa": 130.916, "mean_coordination": 6.029, "mean_bond_length_angstrom": 2.054, "formation_energy_ev_per_atom": -3.56, "static_dielectric_constant": 18.091, "refractive_index": 2.033, "tauc_gap_ev": 5.348, "bulk_modulus_gpa": 132.443, "shear_modulus_gpa": 49.023, "electronic_dielectric_constant": 4.019, "hse06_gap_between_levels_at_gamma_ev": 5.206, "failures": [], "structure_from_the_learned_potential": {"cubic_cell_side_angstrom": 10.578, "positions_angstrom": {"Al": [[5.615, 3.752, 6.847], [10.395, 7.649, 7.397], [5.765, 5.649, 2.053], [4.841, 8.179, 0.088], [3.714, 10.496, 8.213], [9.203, 10.071, 8.848], [2.687, 8.443, 6.475], [6.383, 10.076, 9.681], [0.222, 6.578, 1.474], [4.777, 1.686, 10.331]], "Hf": [[8.202, 2.003, 0.701], [3.294, 0.241, 2.566], [1.259, 3.9, 2.751], [3.308, 7.681, 3.028], [5.832, 4.314, 9.809], [5.558, 0.398, 5.736], [10.273, 4.659, 9.369], [8.88, 4.28, 3.451], [1.866, 8.78, 9.967], [8.145, 9.104, 5.883], [7.64, 6.878, 10.492], [3.503, 5.572, 5.436], [8.113, 2.111, 7.126], [6.744, 9.193, 2.457], [2.848, 2.33, 4.974], [1.053, 0.914, 7.218], [6.946, 6.369, 4.86]], "O": [[1.869, 4.936, 6.569], [3.806, 8.981, 9.298], [9.539, 10.439, 5.268], [9.042, 3.454, 10.346], [4.678, 4.795, 8.118], [9.496, 6.249, 10.403], [7.03, 5.229, 3.213], [5.646, 9.858, 0.703], [9.718, 0.836, 7.845], [3.987, 3.064, 9.612], [4.548, 6.498, 9.863], [5.965, 7.384, 1.445], [1.042, 2.44, 5.922], [8.98, 8.683, 7.805], [6.992, 5.828, 8.816], [1.453, 8.186, 7.86], [7.871, 2.684, 2.583], [1.605, 3.543, 0.788], [10.38, 9.303, 9.895], [6.755, 3.251, 8.176], [7.651, 8.068, 3.974], [0.001, 8.046, 2.449], [3.31, 7.914, 1.006], [6.27, 2.446, 0.193], [10.504, 10.576, 3.067], [2.238, 9.374, 3.375], [3.957, 3.584, 6.151], [8.138, 0.184, 2.067], [1.82, 4.95, 9.232], [3.182, 1.45, 7.108], [2.035, 0.142, 8.934], [1.225, 6.985, 0.031], [6.664, 7.763, 6.428], [5.659, 5.347, 6.01], [1.63, 10.157, 0.934], [4.475, 4.767, 1.229], [10.167, 5.954, 7.722], [2.842, 4.138, 4.036], [6.937, 5.189, 0.699], [1.952, 5.958, 2.206], [6.368, 8.319, 9.366], [4.175, 9.652, 6.686], [1.576, 9.919, 5.969], [2.346, 7.404, 4.902], [8.24, 8.477, 1.072], [10.257, 2.661, 3.106], [3.524, 1.198, 0.814], [1.206, 2.497, 8.778], [8.538, 5.328, 5.311], [0.216, 4.778, 4.318], [4.709, 6.361, 3.74], [2.151, 1.844, 3.094], [4.72, 9.216, 3.052], [3.763, 7.04, 6.868], [6.91, 10.407, 4.407], [7.932, 0.277, 9.8], [10.025, 5.093, 2.026], [10.162, 1.168, 0.548], [4.23, 0.997, 4.299], [9.974, 7.895, 5.659], [9.506, 3.531, 7.749], [5.174, 0.605, 8.971], [8.795, 2.676, 5.311], [7.244, 0.079, 6.997], [6.207, 2.265, 5.998]], "Zr": [[5.47, 6.867, 7.916], [2.803, 3.625, 8.012], [9.007, 1.214, 3.754], [2.863, 5.611, 0.296], [9.926, 9.729, 1.301], [10.42, 4.535, 6.207], [1.489, 1.593, 0.062], [0.448, 9.085, 4.353]]}}, "structure_relaxed_by_dft": {"cubic_cell_side_angstrom": 10.568, "positions_angstrom": {"Al": [[5.62, 3.756, 6.837], [10.386, 7.634, 7.396], [5.746, 5.656, 2.065], [4.837, 8.181, 0.091], [3.708, 10.49, 8.196], [9.199, 10.064, 8.857], [2.69, 8.429, 6.46], [6.371, 10.083, 9.665], [0.207, 6.566, 1.451], [4.767, 1.698, 10.332]], "Hf": [[8.194, 2.0, 0.721], [3.292, 0.23, 2.553], [1.257, 3.885, 2.746], [3.278, 7.661, 3.012], [5.846, 4.312, 9.797], [5.555, 0.404, 5.727], [10.271, 4.646, 9.375], [8.865, 4.266, 3.449], [1.874, 8.767, 9.962], [8.141, 9.102, 5.883], [7.627, 6.879, 10.487], [3.516, 5.554, 5.422], [8.109, 2.108, 7.132], [6.736, 9.196, 2.46], [2.845, 2.323, 4.964], [1.04, 0.904, 7.207], [6.953, 6.368, 4.857]], "O": [[1.869, 4.917, 6.55], [3.811, 8.972, 9.274], [9.552, 10.431, 5.29], [9.011, 3.463, 10.345], [4.685, 4.802, 8.103], [9.49, 6.238, 10.428], [7.041, 5.249, 3.198], [5.639, 9.867, 0.701], [9.707, 0.837, 7.853], [3.991, 3.085, 9.614], [4.539, 6.499, 9.857], [5.956, 7.387, 1.439], [1.041, 2.425, 5.914], [8.98, 8.68, 7.808], [6.995, 5.836, 8.805], [1.455, 8.174, 7.845], [7.836, 2.679, 2.602], [1.559, 3.548, 0.761], [10.382, 9.291, 9.894], [6.754, 3.256, 8.17], [7.655, 8.071, 3.969], [0.006, 8.032, 2.437], [3.3, 7.936, 0.997], [6.27, 2.445, 0.194], [10.494, 10.561, 3.072], [2.233, 9.362, 3.366], [3.962, 3.575, 6.145], [8.13, 0.192, 2.067], [1.83, 4.947, 9.207], [3.173, 1.442, 7.095], [2.028, 0.132, 8.916], [1.231, 6.967, 0.021], [6.663, 7.765, 6.422], [5.657, 5.34, 5.99], [1.636, 10.151, 0.94], [4.463, 4.763, 1.243], [10.161, 5.941, 7.739], [2.839, 4.134, 4.034], [6.917, 5.195, 0.702], [1.957, 5.953, 2.2], [6.359, 8.325, 9.364], [4.176, 9.639, 6.672], [1.586, 9.904, 5.959], [2.342, 7.39, 4.892], [8.225, 8.478, 1.074], [10.228, 2.64, 3.058], [3.504, 1.215, 0.809], [1.207, 2.493, 8.761], [8.538, 5.322, 5.311], [0.213, 4.719, 4.316], [4.707, 6.356, 3.716], [2.147, 1.848, 3.086], [4.711, 9.208, 3.046], [3.761, 7.028, 6.851], [6.92, 10.406, 4.402], [7.925, 0.284, 9.799], [10.03, 5.078, 2.033], [10.143, 1.158, 0.526], [4.223, 0.987, 4.294], [9.959, 7.875, 5.661], [9.496, 3.518, 7.763], [5.157, 0.623, 8.964], [8.803, 2.672, 5.319], [7.232, 0.082, 7.001], [6.208, 2.266, 6.0]], "Zr": [[5.458, 6.881, 7.915], [2.809, 3.621, 7.998], [8.994, 1.209, 3.766], [2.865, 5.583, 0.287], [9.916, 9.718, 1.309], [10.4, 4.514, 6.211], [1.478, 1.588, 0.053], [0.448, 9.075, 4.353]]}}, "run_times": ["melt and quench on the learned potential PET-MAD-S 1.6 (with VASP's single points, to correct its pressure), 6 runs (97 to 102 atoms): 5,324 to 8,437 s each on 4 vCPUs (AMD EPYC).", "r²SCAN+rVV10 relaxation in VASP, 6 runs (97 to 102 atoms): 214 to 647 s each on 16 vCPUs (AMD EPYC, Intel Xeon).", "r²SCAN response to a field in VASP, 4 runs (100 to 102 atoms): 773 to 2,454 s each on 16 vCPUs (AMD EPYC, Intel Xeon).", "r²SCAN+rVV10 force constants in VASP, 4 runs (100 to 102 atoms): 571 to 814 s each on 16 vCPUs (AMD EPYC).", "r²SCAN+rVV10 elastic constants in VASP, 6 runs (97 to 102 atoms): 908 to 1,195 s each on 16 vCPUs (AMD EPYC).", "HSE06 levels in VASP, 4 runs (100 to 102 atoms): 206 to 351 s each on 16 vCPUs (AMD EPYC, Intel Xeon).", "r²SCAN optical spectrum in VASP, 4 runs (100 to 102 atoms): 564 to 1,121 s each on 16 vCPUs (AMD EPYC)."]}